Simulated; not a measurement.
{"formula": "Ir3PtGa4", "space_group": "P4/mmm", "property": "optical response and colour of a metal", "method": {"name": "r²SCAN", "program": "dft", "known_error": "In our tests on 21 metals, its reflectance near 633 nm missed the measured one by 4 percentage points in the median, but by 19 to 28 in copper, TiN and AuAl₂, and in an earlier test by 38 in VN."}, "notes": ["The spectrum is that of independent particles, without local fields or spin–orbit coupling. The free electrons' damping isn't calculated, but taken as 0.1 eV. The transitions between bands are smeared by 0.1 eV, and their lifetimes, which would smooth peaks and dips, are left out.", "A reflectance is a flat surface's at normal incidence, and the colour is that of its mirror reflection in daylight. They and ε are means over polarisations. The film is free-standing and has that mean ε, and the sunlight is AM1.5G. The sphere is far smaller than the wavelength, and a value for a range is a mean over photon energy.", "The lowest plasmon is taken as the first energy at which ε₁ rises through zero with an ε₂ under 2, or under 5 if that zero is sharp. The strongest peak of energy loss can lie far higher. Over 8 eV ε₁ often grazes zero, so the plasmon can be many eV wide, and another zero could have counted. Its energy hasn't been tested against measurement."], "structure": {"cell": {"a": 2.904, "c": 13.415}, "sites": [["Ir", "1a", 0, 0, 0], ["Ir", "2g", 0, 0, 0.245], ["Pt", "1b", 0, 0, 0.5], ["Ga", "2h", 0.5, 0.5, 0.1218], ["Ga", "2h", 0.5, 0.5, 0.3659]], "relaxed_in": "r²SCAN", "starting_structure": "a calculated one from the Alexandria database"}, "values": {"unscreened_plasma_energy_of_free_electrons_eV": 6.06, "least_unscreened_plasma_energy_over_polarisations_eV": 5.73, "polarisation_of_plasmon_and_onset": "along c", "lowest_plasmon_eV": 20.48, "interband_onset_eV": null, "reflectance_percent": {"450 nm": 42, "550 nm": 50, "633 nm": 57, "650 nm": 57}, "permittivity_at_633_nm": {"ε1": -2.7, "ε2": 14}, "interband_ε2": {"0.5 eV": 37, "0.75 eV": 39, "1 eV": 28, "1.25 eV": 17, "1.5 eV": 16, "2 eV": 13, "3 eV": 12, "5 eV": 7.5}, "plasmonic_quality_−ε1/ε2_at_633_nm": 0.2, "colour_CIELAB": {"L*": 76, "a*": 3, "b*": 8, "C*": 9}, "sunlight_absorbed_by_an_opaque_piece_percent": 40, "daylight_through_a_10_nm_film_percent": 35, "width_of_hyperbolic_range_eV": 0.0, "absorption_of_a_small_sphere_in_water_um2_per_um3": {"400 to 700 nm": 18, "700 to 1350 nm": 6.2}, "mean_interband_ε2_from_800_to_2500_nm": 27}, "ground_state": {"method": "r²SCAN", "program": "dft", "energy_above_hull_meV_per_atom": 49, "magnetic_order": "none"}, "notes_on_the_results": {"notes": ["The free electrons' plasma energy is 6.06 eV (5.7 across c and 6.7 along c). The plasmon is given for light polarised along c, where the crystal conducts best. That polarisation's ε₁ first rises through zero at 3.02 eV, but with an ε₂ of 8.5 that is too damped to count as a plasmon. The lowest zero that is sharp, or has little loss, is the plasmon at 20.48 eV.", "Up to 8 eV, the mean ε₂ of the transitions between bands has a local peak of 13 at 7.4 eV. For light polarised along c, the ε₂ of the transitions between bands is already over 1 at 0.3 eV, the lowest energy that is looked at, so no onset is given. A clear window, in which it stays under 1 just above the plasmon, is looked for only where the plasmon lies under 5 eV.", "At 633 nm, by axis, ε is 2.8 + 16i across c and −14 + 9.4i along c. Depending on the polarisation, it reflects 47% across c and 76% along c, a contrast of 29 points.", "The absorption of a small sphere of it in water has no strong, clear peak between 0.5 and 5 eV, but rises to 47 μm² per μm³ by 5 eV. The sphere's plasmon needs ε₁ near −3.5 and a small ε₂.", "From 1.31 eV to 3.02 eV, ε₁ is negative for one polarisation and positive for another, and that is the widest of several such stretches. But to count as hyperbolic it has to be larger in size than ε₂ in both, and no such range is 0.05 eV wide. Within that stretch it comes nearest at 2.54 eV, where ε is 4.3 + 13i across c and −2.9 + 8.5i along c."]}, "run_times": {"this_property": ["r²SCAN single point with independent-particle optics (8 atoms, 512 k-points, 128-point k-mesh for the optics, 119 bands, k·p interpolation between the k-points): 93 s on 4 vCPUs (AMD EPYC)."]}}